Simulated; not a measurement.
{"title": "Ga(CH₃)₂* → GaCH₃* + CH₃*, at two bonded surface atoms (In–H and N–Ga(CH₃)₂) on InN(10-10)", "sort": "decomposition of an adsorbed fragment", "process": "epitaxy on InN from the vapour, or its doping, pretreatment or contamination", "equation": "Ga(CH₃)₂* → GaCH₃* + CH₃*", "surface": "InN(10-10): the unreconstructed m-plane. It is clean but for the reacting site. The site is two bonded surface atoms (In and N), of which the first bears H and the second Ga(CH₃)₂. In the equation, * marks a group on the surface.", "series": [{"series": "decomposition of an adsorbed fragment, as the crystal changes (reaction: Ga(CH₃)₂* → GaCH₃* + CH₃*; face: (10-10); cover of the other sites: none; site: two bonded surface atoms; group's atom: the anion; other atom's group: H)", "what_changes": "the crystal", "here": "InN, at two bonded surface atoms (In–H and N–Ga(CH₃)₂)"}, {"series": "decomposition of an adsorbed fragment, as the reaction changes (crystal: InN; face: (10-10); cover of the other sites: none; site: two bonded surface atoms; group's atom: the anion; other atom's group: H)", "what_changes": "the reaction", "here": "Ga(CH₃)₂* → GaCH₃* + CH₃*, at two bonded surface atoms (In–H and N–Ga(CH₃)₂)"}], "method": {"slab": "The slab has 6 atomic layers, and was built at the bulk's r²SCAN+rVV10 lattice constants. Its lowest two layers are held, as is the underside's ending of H. The top's reconstruction and cover were chosen, and weren't tested against others. For this record DFT relaxed all but the 48 held atoms of the slab's 122 (GaIn₄₈C₂H₂₃N₄₈), in a periodic cell of 14.15 by 11.41 Å at 90° (1.61 nm²) that is 25 Å high.", "dft": "Plane-wave PAW DFT in our DFT code, with a cutoff of 510 eV (around which the plane waves fade out), a 2×2 mesh of k-points shifted from Γ by 0.5 and 0.5 of a step, Gaussian smearing of 0.02 eV and a dipole correction. Structures were converged on r²SCAN+rVV10's own forces, to 0.03 eV/Å unless a doubt says otherwise, by our optimiser, in which a learned potential only chooses the next point. Each energy is then a single point with a search for lower electronic states, magnetic ones included. The values in HSE06-D3(BJ), rev-vdW-DF2 and RPBE are such single points on r²SCAN+rVV10's structures, and not those methods' own minima or saddles. RPBE has no dispersion term, so can put a state that dispersion binds, as it does a large adsorbed molecule, far too high.", "search": "Paths were searched with the potential PET-MAD (PET-MAD-S 1.6, learned from r²SCAN without spin), with D3(BJ) added. From 12 choices of reacting atoms it relaxed 103 poses with the bonds half made, tried to climb from 16 of them to saddles, and drove the bonds from 10 other starts, and found 14 paths, repeats included. The choices were of these sorts: the group's CH₃ moves to a surface In atom that is three or more bonds from its site, and its Ga atom bonds to a surface N atom that is two bonds from its site; the group's CH₃ moves to a surface In atom that is three or more bonds from its site, and its Ga atom bonds to a surface In atom that is three or more bonds from its site; the group's CH₃ moves to a surface N atom that is two bonds from its site, and its Ga atom bonds to a surface In atom that is three or more bonds from its site; the group's CH₃ moves to a surface N atom that is two bonds from its site, and its Ga atom bonds to a surface N atom that is two bonds from its site. 6 of the lowest paths were then tried in DFT. The record gives one that runs downhill from the gas if there is one, and otherwise the lowest, preferring those without side reactions. Each saddle has a negative curvature in DFT, and was followed down on both sides. A lower path, or another reaction altogether, may exist.", "zero_point_terms": "They are harmonic, from the vibrations of 16 atoms at and around the reacting bonds, with all the others held. Each is for r²SCAN+rVV10's own states, and needn't suit a method whose value is between others.", "warnings": "The optimiser's points go through the program's interface for dynamics, which can warn of a trajectory's energy whenever the search jumps to an unrelated structure. A real change of electronic state at a given structure shows against its single point, and is then listed as a doubt."}, "known_errors": ["This sort of step missed our check against measurements. Against a barrier that we estimated from the measured lifetime of SiH₃ on Si(001) and an assumed prefactor, with zero-point terms added and the lowest of our mechanisms, r²SCAN+rVV10 was 0.34 eV too low (36% of its size). On the same structures the error was 0.34 eV (37%) in HSE06-D3(BJ), 0.53 eV (56%) in rev-vdW-DF2, 0.40 eV (43%) in RPBE.", "In 94 random steps of this kind, a second search with two to four times the tries found a path more than 0.1 eV lower, or one with no barrier, in 6, where barriers averaged 1.0 eV. Six slower ones hadn't ended, and neither search can find a mechanism that wasn't among its routes.", "On our structures, mostly of non-metals, VASP's single points repeated 133 of r²SCAN+rVV10's barriers to 0.008 eV on average (1% of their mean size), and 159 reaction energies to 0.012 eV (1%). A finer k-mesh moved such values by under 0.01 eV on average (under 1%), and by 0.17 eV at most.", "Energies are electronic ones, extrapolated to no smearing, with no zero-point, thermal or entropy terms and no spin–orbit coupling. They hold for this slab and coverage, and the slab's size wasn't varied for this case."], "reacting_bonds": {"site_and_mechanism": "the group's CH₃ moves to a surface In atom that is three or more bonds from its site, and its Ga atom bonds to a surface N atom that is two bonds from its site", "bonds_to_form": ["C115–In1", "Ga114–N5"], "bonds_to_break": ["Ga114–C115"]}, "outcome": "Two saddles were found on the path.", "values": [{"quantity": "barrier", "definition": "The energy of saddle 2 less that of the surface before the step. It's the path's largest rise from a minimum to a later saddle.", "eV": {"r²SCAN+rVV10": 0.39, "HSE06-D3(BJ)": 0.46, "rev-vdW-DF2": 0.46, "RPBE": 0.48}, "agreement": "The slab's 3 methods with dispersion span 0.07 eV, or 18% of r²SCAN+rVV10's value.", "zero_point_term_to_add_eV": {"r²SCAN+rVV10": -0.04}}, {"quantity": "reverse barrier", "definition": "The energy of saddle 2 less that of the path's end. It's the largest such rise on the way back from the path's end.", "eV": {"r²SCAN+rVV10": 0.44, "HSE06-D3(BJ)": 0.44, "rev-vdW-DF2": 0.54, "RPBE": 0.63}, "agreement": "The slab's 3 methods with dispersion span 0.10 eV, or 23% of r²SCAN+rVV10's value.", "zero_point_term_to_add_eV": {"r²SCAN+rVV10": -0.02}}, {"quantity": "reaction energy", "definition": "The energy of the path's end less that of the surface before the step. It's negative where the step releases energy. The product is the minimum in which this path ends, and may not be the lowest.", "eV": {"r²SCAN+rVV10": -0.05, "HSE06-D3(BJ)": 0.02, "rev-vdW-DF2": -0.07, "RPBE": -0.14}, "agreement": "The slab's 3 methods with dispersion lie on both sides of zero, and span 0.09 eV. RPBE, without dispersion, has the same sign as r²SCAN+rVV10.", "zero_point_term_to_add_eV": {"r²SCAN+rVV10": -0.01}}, {"quantity": "reaction energy to the lowest product found", "definition": "The same equation's energy, to the lowest product of a separate search over sites and conformers, which a learned potential proposed and DFT relaxed. No path to that product was calculated. This case's series take this value. Its route or site, before it relaxed: the group's CH₃ moves to a surface N atom that is two bonds from its site, and its Ga atom bonds to a surface In atom that is three or more bonds from its site. In it N5 is bonded to C115, In1, In26 and In25; In10 is bonded to N14, N31, N30 and Ga114; Ga114 is bonded to N6, C119 and In10; C115 is bonded to H116, H117, H118 and N5.", "eV": {"r²SCAN+rVV10": -0.55, "HSE06-D3(BJ)": -0.61, "rev-vdW-DF2": -0.68, "RPBE": -0.59}, "agreement": "The slab's 3 methods with dispersion agree on the sign, and span 0.13 eV, or 24% of r²SCAN+rVV10's value. RPBE, without dispersion, has the same sign as r²SCAN+rVV10."}], "rate_constants": {"about": "log₁₀ of rates in s⁻¹ over one saddle at one site, by harmonic transition-state theory. Each takes its method's energies, and r²SCAN+rVV10's quantum vibrations of the atoms that the zero-point terms cover, with those under 50 cm⁻¹ raised to that. The spread is that of the methods with dispersion. It isn't the whole error, since tunnelling, other paths, anharmonic motion and the other atoms' entropy are left out. None is given where a barrier is too low for the theory, or from a molecule that the method binds by under 3kT. They haven't been checked against measurements, and aren't rates of growth or etching.", "tables": [{"of": "From the surface before the step over saddle 2.", "rates": [{"celsius": 400, "log10_per_second": {"r²SCAN+rVV10": 9.5, "HSE06-D3(BJ)": 9.0, "rev-vdW-DF2": 9.0, "RPBE": 8.8}, "spread_in_decades": 0.5}, {"celsius": 550, "log10_per_second": {"r²SCAN+rVV10": 10.0, "HSE06-D3(BJ)": 9.6, "rev-vdW-DF2": 9.6, "RPBE": 9.5}, "spread_in_decades": 0.4}, {"celsius": 700, "log10_per_second": {"r²SCAN+rVV10": 10.4, "HSE06-D3(BJ)": 10.0, "rev-vdW-DF2": 10.0, "RPBE": 9.9}, "spread_in_decades": 0.4}]}, {"of": "Backwards from the path's end over saddle 2.", "rates": [{"celsius": 400, "log10_per_second": {"r²SCAN+rVV10": 8.7, "HSE06-D3(BJ)": 8.7, "rev-vdW-DF2": 8.0, "RPBE": 7.3}, "spread_in_decades": 0.7}, {"celsius": 550, "log10_per_second": {"r²SCAN+rVV10": 9.3, "HSE06-D3(BJ)": 9.3, "rev-vdW-DF2": 8.7, "RPBE": 8.1}, "spread_in_decades": 0.6}, {"celsius": 700, "log10_per_second": {"r²SCAN+rVV10": 9.7, "HSE06-D3(BJ)": 9.7, "rev-vdW-DF2": 9.2, "RPBE": 8.7}, "spread_in_decades": 0.5}]}]}, "notes": ["Where two minima follow each other on the path, the saddle between them wasn't located. They can differ in conformation or in bonding."], "states": {"about": "All of these are r²SCAN+rVV10's, unless a key names another method. An atom's number is its place in the cell, and a bonded neighbour is any atom within about 1.3 times the sum of the covalent radii, which at a saddle can be a mere contact. Energies count from the surface before the step, with any arriving gas far away. An imaginary wavenumber is from DFT's curvature along a direction that the optimiser's model gave, so its size is a lower limit. A slab's gap and edges are those of the whole thin slab at its k-points, surface states and underside included, so they aren't the material's own. Those points omit Γ, so they can overstate even the slab's gap, and serve only to compare states. The dipole is the whole cell's, and is positive where its positive end is on top.", "in_order": [{"state": "the surface before the step", "is": "a minimum", "energy_eV": 0.0, "lengths_Å": {"C115–In1": 4.38, "Ga114–N5": 3.98, "Ga114–C115": 1.95}, "bonded_neighbours_Å": {"In1": "N5 2.05, N22 2.11, N21 2.12", "N5": "In1 2.05, In26 2.10, In25 2.11", "Ga114": "N6 1.89, C115 1.95, C119 1.98", "C115": "H117 1.09, H118 1.09, H116 1.09, Ga114 1.95"}, "bader_charges_e": {"In1": 1.42, "N5": -1.45, "Ga114": 1.36, "C115": -0.44}, "gap_eV": {"r²SCAN+rVV10": 1.22, "HSE06-D3(BJ)": 1.85}, "band_edges_from_the_vacuum_eV": {"r²SCAN+rVV10": {"highest_filled": -5.31, "lowest_empty": -4.1}, "HSE06-D3(BJ)": {"highest_filled": -5.68, "lowest_empty": -3.83}}, "dipole_e_Å": 0.6}, {"state": "the path's start", "is": "a minimum", "energy_eV": 0.0, "lengths_Å": {"C115–In1": 4.4, "Ga114–N5": 3.99, "Ga114–C115": 1.95}}, {"state": "intermediate 1", "is": "a minimum", "energy_eV": 0.0, "lengths_Å": {"C115–In1": 4.4, "Ga114–N5": 3.98, "Ga114–C115": 1.95}}, {"state": "saddle 1", "is": "a saddle", "energy_eV": 0.21, "lengths_Å": {"C115–In1": 3.71, "Ga114–N5": 2.96, "Ga114–C115": 1.96}, "angles_deg": {"Ga114–C115–In1": 82, "C115–Ga114–N5": 87}, "imaginary_wavenumber_per_cm": 29, "bonded_neighbours_Å": {"In1": "N5 2.07, N22 2.11, N21 2.13", "N5": "In1 2.07, In26 2.13, In25 2.14", "Ga114": "N6 1.91, C115 1.96, C119 1.97", "C115": "H116 1.09, H118 1.09, H117 1.09, Ga114 1.96"}, "bader_charges_e": {"In1": 1.43, "N5": -1.47, "Ga114": 1.39, "C115": -0.4}, "gap_eV": {"r²SCAN+rVV10": 1.19, "HSE06-D3(BJ)": 1.83}, "dipole_e_Å": 0.6}, {"state": "intermediate 2", "is": "a minimum", "energy_eV": 0.09, "lengths_Å": {"C115–In1": 3.24, "Ga114–N5": 2.14, "Ga114–C115": 1.98}}, {"state": "saddle 2", "is": "a saddle", "energy_eV": 0.39, "lengths_Å": {"C115–In1": 2.38, "Ga114–N5": 1.99, "Ga114–C115": 2.32}, "angles_deg": {"Ga114–C115–In1": 76, "C115–Ga114–N5": 95}, "imaginary_wavenumber_per_cm": 161, "bonded_neighbours_Å": {"In1": "N22 2.13, N21 2.15, N5 2.16, C115 2.38", "N5": "Ga114 1.99, In26 2.14, In25 2.15, In1 2.16", "Ga114": "C119 1.95, C115 2.32, N5 1.99, N6 2.04", "C115": "H118 1.09, H117 1.10, H116 1.10, Ga114 2.32, In1 2.38"}, "bader_charges_e": {"In1": 1.53, "N5": -1.6, "Ga114": 1.47, "C115": -0.55}, "gap_eV": {"r²SCAN+rVV10": 1.22, "HSE06-D3(BJ)": 1.85}, "dipole_e_Å": 0.6}, {"state": "the path's end", "is": "a minimum", "energy_eV": -0.05, "lengths_Å": {"C115–In1": 2.17, "Ga114–N5": 1.94, "Ga114–C115": 3.67}, "bonded_neighbours_Å": {"In1": "C115 2.17, N22 2.18, N21 2.19, N5 2.25", "N5": "Ga114 1.94, In26 2.17, In25 2.22, In1 2.25", "Ga114": "C119 1.94, N5 1.94, N6 1.95", "C115": "H116 1.09, H117 1.09, H118 1.09, In1 2.17"}, "bader_charges_e": {"In1": 1.44, "N5": -1.58, "Ga114": 1.41, "C115": -0.39}, "gap_eV": {"r²SCAN+rVV10": 1.22, "HSE06-D3(BJ)": 1.85}, "dipole_e_Å": 0.58}]}, "structures": {"about": "Positions in Å of the reacting groups and the atoms that hold them, with the vacuum along +z. The slab is periodic in its plane, so two bonded atoms may be printed a cell apart. The minima and saddles are r²SCAN+rVV10's.", "the path's start": "In1 1.78 2.98 14.54; N5 1.78 5.00 14.83; N6 5.31 5.00 14.85; N21 0.00 2.11 13.78; N22 3.58 2.16 13.80; In25 0.00 5.66 13.89; In26 3.52 5.63 13.83; Ga114 5.27 5.66 16.62; C115 3.83 5.10 17.81; H116 2.92 4.95 17.24; H117 4.11 4.15 18.27; H118 3.66 5.83 18.60; C119 6.69 6.93 17.16", "saddle 1": "In1 1.82 3.02 14.56; N5 1.85 5.06 14.87; N6 5.19 4.95 14.90; N21 0.03 2.14 13.80; N22 3.59 2.16 13.80; In25 0.02 5.67 13.92; In26 3.52 5.66 13.69; Ga114 4.28 5.37 16.53; C115 3.54 3.98 17.70; H116 3.28 3.05 17.19; H117 4.25 3.72 18.49; H118 2.64 4.39 18.16; C119 4.28 7.19 17.29", "saddle 2": "In1 1.90 2.93 14.75; N5 1.94 5.09 14.75; N6 4.98 4.92 14.92; N21 0.09 2.17 13.87; N22 3.60 2.14 13.75; In25 0.04 5.68 13.93; In26 3.56 5.71 13.49; Ga114 3.35 5.00 16.15; C115 2.63 2.97 17.01; H116 2.60 1.87 16.92; H117 3.55 3.11 17.59; H118 1.79 3.28 17.63; C119 3.41 6.16 17.72", "the path's end": "In1 1.81 2.79 14.95; N5 2.04 5.03 14.88; N6 5.03 5.02 14.87; N21 0.06 2.17 13.80; N22 3.54 2.18 13.79; In25 0.10 5.63 13.99; In26 3.54 5.68 13.45; Ga114 3.54 5.23 16.10; C115 1.71 2.19 17.03; H116 1.59 1.11 17.05; H117 2.62 2.45 17.57; H118 0.86 2.67 17.52; C119 3.55 5.56 18.01"}, "run_times": ["relaxations with the learned potential PET-MAD and D3(BJ) (122 atoms): 58 s on 8 vCPUs (Intel Xeon).", "search for the step's paths with the learned potential PET-MAD and D3(BJ) (122 atoms): 1,861 s on 16 vCPUs (Intel Xeon).", "r²SCAN+rVV10 relaxation in our DFT code, with the learned potential PET-MAD choosing the steps, 5 runs (122 atoms): 101 to 1,570 s each on 16 vCPUs (AMD EPYC, Intel Xeon).", "r²SCAN+rVV10 single point in our DFT code, with a search for lower electronic states, 11 runs (122 atoms): 170 to 1,303 s each on 16 vCPUs (AMD EPYC, AMD EPYC 9755, Intel Xeon, Intel Xeon 6975P-C).", "r²SCAN+rVV10 search for saddles and their ends in our DFT code, with the learned potential PET-MAD choosing the steps (122 atoms): 5,286 s on 16 vCPUs (Intel Xeon).", "rev-vdW-DF2 single point in our DFT code, with a search for lower electronic states, 2 runs (122 atoms): 246 to 321 s each on 16 vCPUs (Intel Xeon).", "RPBE single point in our DFT code, with a search for lower electronic states, 2 runs (122 atoms): 184 to 202 s each on 16 vCPUs (AMD EPYC 9755, Intel Xeon).", "HSE06-D3(BJ) single point in our DFT code, with a search for lower electronic states, 2 runs (122 atoms): 27 to 31 s each on one H100.", "rev-vdW-DF2 single points on 3 structures in our DFT code, with a search for lower electronic states (122 atoms): 936 s on 16 vCPUs (Intel Xeon).", "RPBE single points on 3 structures in our DFT code, with a search for lower electronic states (122 atoms): 1,041 s on 16 vCPUs (Intel Xeon).", "HSE06-D3(BJ) single points on 3 structures in our DFT code, with a search for lower electronic states (122 atoms): 85 s on one H100.", "r²SCAN+rVV10 force constants by finite differences in our DFT code, 4 runs (122 atoms): 1,928 to 3,607 s each on 16 vCPUs (AMD EPYC, AMD EPYC 9755, Intel Xeon 6975P-C).", "search for the lowest product with the learned potential PET-MAD and D3(BJ) (122 atoms): 275 s on 16 vCPUs (Intel Xeon)."]}